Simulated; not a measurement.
{"formula": "Mg", "space_group": "P6_3/mmc", "property": "a first look at the phonon spectrum and its stability", "method": {"name": "harmonic phonons in a learned potential, starting from the crystal as relaxed in r²SCAN", "program": "the learned potential PET-OMat", "settings": {"potential": "PET-OMat"}, "run_in": "PET-OMat", "by_quantity": ["standard entropy: PET-OMat, harmonic, on a structure that the potential relaxed and DFT didn't, at 298 K", "heat capacity: PET-OMat, harmonic, at constant volume, on a structure that the potential relaxed and DFT didn't, at 298 K", "highest phonon at Γ without LO–TO splitting: PET-OMat, harmonic, on a structure that the potential relaxed and DFT didn't"], "in_general": "The potential, and not DFT, relaxes the crystal. Force constants come from moving each atom in a supercell. A potential has no electric fields or spins, so the LO–TO splitting is missing. In PET-MAD, 14 of 217 non-magnetic crystals known at room temperature have imaginary modes, and nine in ten of the stable ones' entropies lie within 8% of measured ones (CRC Handbook; Robie and Hemingway, 1995). The potential gives the forces, and no DFT is run. Our own scripts relax the crystal, and find the force constants and frequencies at the calculated wavevectors. phonopy interpolates, and the scripts sum over its modes."}, "notes": ["Dispersion: every mode's frequency in cm⁻¹ along three lines from Γ, in the reciprocal axes of the conventional cell, up to the wave that doubles the primitive cell. A point with * is interpolated."], "structure": {"cell": {"a": 3.18, "c": 5.156}, "sites": [["Mg", "2c", "1/3", "2/3", 0.25]], "relaxed_in": "r²SCAN", "starting_structure": "a measured one from the Crystallography Open Database"}, "values": {"has_no_imaginary_phonon_by_a_learned_potential": true, "lowest_optical_phonon_at_Γ_(negative_if_imaginary)_by_a_learned_potential_in_cm⁻¹": 131, "highest_phonon_at_Γ_without_the_LO_shift_by_a_learned_potential_in_cm⁻¹": 246, "lowest_phonon_among_the_waves_that_double_the_cell_(negative_if_imaginary)_by_a_learned_potential_in_cm⁻¹": 94, "most_imaginary_phonon_(negative_or_0_if_there_is_none)_by_a_learned_potential_in_cm⁻¹": 0, "top_of_the_phonon_spectrum_by_a_learned_potential_in_cm⁻¹": 246, "mean_phonon_frequency_by_a_learned_potential_in_cm⁻¹": 170, "ratio_of_the_lowest_phonon_gap's_upper_edge_to_its_lower_(1_if_there_is_no_gap)_by_a_learned_potential": 1, "zero-point_energy_by_a_learned_potential_in_meV_per_atom": 31.7, "vibrational_entropy_at_298_K_by_a_learned_potential_in_J/(K·mol_of_atoms)": 31.7, "harmonic_heat_capacity_at_298_K_by_a_learned_potential_in_J/(K·mol_of_atoms)": 23.5}, "notes_on_the_results": {"notes": ["Harmonic phonons in the learned potential PET-OMat, which learned PBE, from moving each atom in a supercell at least 12 Å across. The potential itself relaxed the crystal, to 22.62 Å³ per atom, and every value here is for that structure, which DFT didn't relax.", "Stability: no mode is imaginary at the wavevectors that were calculated, and the interpolation finds none between them, though it can miss a weak instability to a uniform strain.", "At Γ the optical modes are at 131 (×2) and 246 cm⁻¹. No mode elsewhere is higher.", "On the zone's boundary, where a wave doubles the cell, the lowest mode at each point is 94 cm⁻¹ at A, 129 cm⁻¹ at M and 154 cm⁻¹ at L. The softest moves the atoms mostly perpendicular to c.", "The spectrum has no gap wider than 6 cm⁻¹.", "The mean frequency is 170 cm⁻¹. At 298 K the root-mean-square displacement along one axis, averaged over all directions, is 0.126 Å.", "The zero-point energy is 31.7 meV per atom, and the vibrational free energy, with it, is −16 meV per atom at 298 K, −145 at 600 K and −375 at 1000 K. At 298 K the entropy is 31.7 and the heat capacity at constant volume 23.5 J/(K·mol of atoms), which is 94% of 3R. These leave out anharmonicity, thermal expansion and any part of the electrons or spins.", "Along (ζ, 0, 0), ζ = 0: 0 (×3), 131 (×2), 246; ζ = 1/8*: 47, 49, 85, 140, 151, 242; ζ = 1/4: 89, 90, 155, 160, 192, 231; ζ = 3/8*: 119, 121, 179, 205, 214, 226; ζ = 1/2: 129, 137, 187, 202, 224, 236.", "Along (ζ, ζ, 0), ζ = 0: as above; ζ = 1/6*: 100, 107, 149, 189, 200, 226; ζ = 1/4: 137, 151, 178, 200, 219, 224; ζ = 1/3*: 169 (×2), 187, 198 (×2), 229; ζ = 1/2: 129, 137, 187, 202, 224, 236.", "Along (0, 0, ζ), ζ = 0: as above; ζ = 1/8*: 26 (×2), 46, 129 (×2), 242; ζ = 1/4: 51 (×2), 92, 121 (×2), 230; ζ = 3/8*: 74 (×2), 109 (×2), 137, 208; ζ = 1/2: 94 (×4), 177 (×2)."]}, "run_times": {"this_calculation": ["The learned potential PET-OMat, relaxation, and finite-displacement phonons in a supercell (128 atoms, 12 displacements): 14 s on 4 vCPUs (AMD EPYC).", "phonopy, phonon spectrum and thermal properties from given force constants (2 atoms): 2 s on 4 vCPUs (Intel Xeon).", "phonopy, phonon dispersion from given force constants (2 atoms): 1 s on 4 vCPUs (Intel Xeon).", "Together these used 68 vCPU-seconds."]}}